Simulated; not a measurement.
{"material": "Pnma Co₂Si(001) on P6₃mc AlN(11-20)", "family": "metals on semiconductors and insulators", "design": {"substrate": "AlN", "film": "Co2Si", "fit": 1}, "method": "One abrupt interface between two stoichiometric slabs in vacuum, at 0 K, with the film strained to the substrate. Indices are on the axes of each space group's standard setting. Each crystal was relaxed beforehand in r²SCAN+rVV10 in VASP. The learned potential PET-MAD ranked its faces and endings, and with D3 chose the arrangement, and but for magnetic metals and some other magnets set the film's thinning and inner displacements and each slab's far face, which DFT holds as they are. r²SCAN+rVV10 in our DFT code (PAW, 480 eV, dipole correction) relaxed up to 6 Å on each side of the interface, and the same atoms of each slab alone, for up to three pairs of endings. The values are those of the pair with the highest work of separation less the cost of its two cuts, which is the potential's less what the bare slabs gain in DFT. Band edges are those of the unstrained bulk crystals in HSE06, plus any spin–orbit shift from r²SCAN in VASP, lined up by the atoms' potentials in each slab's middle, and followed to the interface along any field there.", "check_against_measurements": {"summary": "The barriers were compared with published measurements on 249 pairs, whatever face was measured and with a pair's two barriers related by its measured gap, and were 0.45 eV off for electrons and 0.53 for holes (root mean square), with the largest misses on wide gaps. Their differences between two substrates under one metal beat predicting none, though for electrons only narrowly without the gaps of over 5 eV, but those between two metals on one substrate didn't: they were 0.44 eV off against 0.38, though 70% of those measured at 0.2 eV or more had the right sign. The works were compared with those of 62 pairs, mostly from liquid drops on ceramics or glass and then raised by 28% (the median by which the solid metals' calculated surface energies exceed their liquids' measured surface tensions), and were 0.76 J/m² too high on average, most of all on nitrides, SiC and diamond, and their differences were worse than predicting none (1.04 against 0.54 J/m²). The dipole is unchecked. Where two metals' barriers were calculated to differ by 0.65 eV or more, the measured difference was typically a third of that, so a ranking of metals is the calculation's, and may not hold in real contacts. The 25 electron barriers that were calculated at 0.6 eV or less, with 1.5 eV or more for holes, were 0.5 eV too low on average. About a fifth of the library was added after this comparison: most of its magnets, ordered alloys and semimetals, every crystal of over 24 atoms, and those with Pr, Nd or a noble gas. Eleven electron barriers with those metals, seven of them Cr's, were then 0.77 eV off, or 0.43 without Cr on BN, which was 2.2 eV too low. Three more were stopped unfinished.", "properties": {"electron barrier": {"bar": "missed, with an error in a change of substrate of 0.63 eV, against a bar of 0.40 and 1.31 for predicting no change", "least_change_taken_as_resolved": "0.65 eV"}, "hole barrier": {"bar": "missed, with an error in a change of substrate of 0.80 eV, against a bar of 0.40 and 1.71 for predicting no change", "least_change_taken_as_resolved": "0.8 eV"}}, "failed": {"a barrier's change between two metals on one substrate": "an error of 0.44 eV, against a bar of 0.40 and 0.38 for predicting no change", "work of separation": "an error in a change of 1.04 J/m², against a bar of 0.45 and 0.54 for predicting no change"}}, "known_limit": "Against measurements of liquid metals on crystals with a gap, this method's works of separation did worse than predicting no change. They are those of ideal, clean faces, and can be many times the measured ones, above all on diamond, SiC and nitrides.", "warnings": ["Co₂Si is taken to have no magnetic order, and so has no spin here, whether or not r²SCAN would give it a moment.", "Nothing tests how far the two crystals would react in time, or whether this interface could be grown. Other faces, endings or oxygen contents can give very different values."], "substrate": {"formula": "AlN", "space_group": "P6_3mc", "lattice_lengths_A": [3.102, 3.102, 4.972], "face": "(11-20)", "cells_in_the_ending": 1, "outer_planes_before_relaxing": "Al₂N₂, Al₂N₂ at 1.6 Å", "on_the_relaxed_bare_face": "each element's outermost atom lies at a depth of 0.0 Å for N and 0.2 Å for Al", "hse06_gap_eV": 5.64, "r2scan_rvv10_gap_without_spin_orbit_coupling_eV": 4.88, "spin_orbit_coupling_included": false, "bare_ionisation_energy_eV": 6.85, "bare_electron_affinity_eV": 1.2}, "film": {"formula": "Co2Si", "space_group": "Pnma", "lattice_lengths_A": [4.798, 3.659, 6.982], "face": "(001)", "cells_in_the_ending": 1, "outer_planes_before_relaxing": "CoSi, Co at 1.1 Å, Co at 1.5 Å, CoSi at 2.4 Å", "on_the_relaxed_bare_face": "each element's outermost atom lies at a depth of 0.0 Å for Co and 0.2 Å for Si", "note": "The lattice lengths are the unstrained crystal's, and the bare levels the strained film's.", "bare_work_function_eV": 4.71}, "fit": "3 cells of Co₂Si(001) on 2 of AlN(11-20), with [100] along [0001], in 53.4 Å² and 168 atoms; the film is strained by +3.6% and −2.1% in the plane and +0.0% along its normal", "values": {"electron_barrier_eV": 2.82, "hole_barrier_eV": 2.83, "work_of_separation_J_per_m2": 2.18, "shortest_distance_across_A": 1.82, "interface_dipole_eV": 0.69}, "standard_errors": {}, "definitions": {"electron_barrier_eV": "The substrate's conduction edge less the Fermi level.", "hole_barrier_eV": "The Fermi level less the substrate's valence edge.", "work_of_separation_J_per_m2": "The energy to part the interface into two relaxed slabs, with the film still strained.", "shortest_distance_across_A": "The shortest distance between an atom of the substrate and one of the film.", "interface_dipole_eV": "How far joining raises the film's levels against the substrate's, from where a common vacuum level puts them."}, "search": ["the learned potential PET-MAD, with D3's dispersion, relaxed 32 placings, and has a work of separation of 2.31 J/m² for this one", "AlN ends, before relaxing and in one cell of its face, in Al₂N₂, Al₂N₂ at 1.6 Å", "Co₂Si ends, before relaxing and in one cell of its face, in CoSi, Co at 1.1 Å, Co at 1.5 Å, CoSi at 2.4 Å"], "other_endings": [], "bonding": "shortest distance across 1.82 Å (Si–N, the film's atom first); contacts within 1.17 times their covalent radii and 0.7 Å of both atoms' shortest: Si–N 3.7 per nm² at 1.82–1.84 Å, Co–N 5.6 per nm² at 1.94–2.18 Å, Co–Al 11.2 per nm² at 2.27–2.81 Å, Si–Al 3.7 per nm² at 2.48–2.49 Å", "structure": {"cell_A": [[4.972, 0.0, 0.0], [0.0, 10.744, 0.0], [0.0, 0.0, 44.8]], "symbols": "Al Al N N Al Al N N Al Al N N Al Al N N Al Al N N Al Al N N Al Al N N Al Al N N Al Al N N Al Al N N Al Al N N Al Al N N Al Al N N Al Al N N Al Al N N Al Al N N Al Al N N Al Al N N Al Al N N Al Al N N Al Al N N Al Al N N Al Al N N Al Al N N Co Si Co Co Si Co Co Si Co Co Si Co Co Si Co Co Si Co Co Si Co Co Si Co Co Si Co Co Si Co Co Si Co Co Si Co Co Si Co Co Si Co Co Si Co Co Si Co Co Si Co Co Si Co Co Si Co Co Si Co Co Si Co Co Si Co Co Si Co Co Si Co", "substrate_atoms": 96, "positions_from_the_learned_potential_A": [[4.87, 0.73, 6.87], [2.38, 4.64, 6.87], [3.11, 0.9, 6.7], [0.62, 4.48, 6.7], [0.0, 3.57, 8.19], [2.49, 1.8, 8.19], [3.08, 3.58, 8.22], [0.59, 1.79, 8.22], [4.96, 0.89, 9.8], [2.48, 4.48, 9.8], [3.06, 0.91, 9.78], [0.58, 4.47, 9.78], [4.96, 3.58, 11.33], [2.48, 1.79, 11.33], [3.07, 3.58, 11.33], [0.58, 1.79, 11.33], [4.96, 0.9, 12.88], [2.48, 4.48, 12.88], [3.07, 0.9, 12.88], [0.58, 4.48, 12.88], [4.96, 3.58, 14.43], [2.48, 1.79, 14.43], [3.07, 3.58, 14.43], [0.58, 1.79, 14.43], [4.96, 0.9, 15.98], [2.48, 4.48, 15.98], [3.07, 0.9, 15.98], [0.58, 4.48, 15.98], [4.96, 3.58, 17.53], [2.48, 1.79, 17.53], [3.07, 3.58, 17.53], [0.58, 1.79, 17.53], [4.96, 0.89, 19.06], [2.48, 4.48, 19.06], [3.07, 0.89, 19.08], [0.59, 4.49, 19.07], [4.97, 3.58, 20.59], [2.48, 1.79, 20.61], [3.08, 3.57, 20.61], [0.59, 1.8, 20.61], [4.95, 0.87, 22.12], [2.5, 4.47, 22.14], [3.08, 0.87, 22.18], [0.62, 4.49, 22.14], [0.01, 3.49, 23.57], [2.54, 1.82, 23.71], [3.15, 3.54, 23.6], [0.65, 1.74, 23.64], [4.87, 6.11, 6.87], [2.38, 10.01, 6.87], [3.11, 6.27, 6.7], [0.62, 9.85, 6.7], [0.0, 8.94, 8.19], [2.49, 7.18, 8.19], [3.08, 8.95, 8.22], [0.59, 7.16, 8.22], [4.96, 6.26, 9.8], [2.48, 9.85, 9.8], [3.06, 6.28, 9.78], [0.58, 9.84, 9.78], [4.96, 8.95, 11.33], [2.48, 7.17, 11.33], [3.07, 8.95, 11.33], [0.58, 7.16, 11.33], [4.96, 6.27, 12.88], [2.48, 9.85, 12.88], [3.07, 6.27, 12.88], [0.58, 9.85, 12.88], [4.96, 8.95, 14.43], [2.48, 7.16, 14.43], [3.07, 8.95, 14.43], [0.58, 7.16, 14.43], [4.96, 6.27, 15.98], [2.48, 9.85, 15.98], [3.07, 6.27, 15.98], [0.58, 9.85, 15.98], [4.96, 8.95, 17.53], [2.48, 7.16, 17.53], [3.07, 8.95, 17.53], [0.58, 7.16, 17.53], [4.96, 6.27, 19.07], [2.47, 9.84, 19.09], [3.07, 6.27, 19.09], [0.57, 9.84, 19.1], [4.95, 8.94, 20.64], [2.47, 7.17, 20.61], [3.05, 8.96, 20.68], [0.58, 7.16, 20.64], [4.96, 6.27, 22.19], [2.44, 9.85, 22.25], [3.08, 6.26, 22.16], [0.55, 9.86, 22.18], [4.91, 9.12, 23.78], [2.45, 7.13, 23.64], [3.0, 8.96, 23.86], [0.58, 7.28, 23.66], [0.53, 9.67, 38.1], [3.13, 9.67, 37.92], [1.82, 0.72, 37.17], [4.28, 0.72, 36.8], [0.49, 9.67, 35.91], [2.86, 9.67, 35.64], [1.2, 0.72, 34.8], [3.51, 0.72, 34.5], [4.7, 9.67, 33.71], [2.22, 9.67, 33.26], [1.0, 0.72, 32.52], [3.67, 0.72, 32.22], [0.38, 9.67, 31.32], [3.04, 9.67, 31.02], [1.82, 0.71, 30.24], [4.34, 0.7, 29.87], [0.54, 9.69, 28.98], [2.84, 9.69, 28.74], [1.25, 0.69, 27.7], [3.69, 0.71, 27.74], [4.7, 9.67, 26.65], [1.73, 9.66, 25.46], [0.5, 0.93, 25.27], [3.14, 0.61, 25.67], [0.53, 2.51, 38.1], [3.13, 2.51, 37.92], [1.82, 4.3, 37.17], [4.28, 4.3, 36.8], [0.49, 2.51, 35.91], [2.86, 2.51, 35.64], [1.2, 4.3, 34.8], [3.51, 4.3, 34.5], [4.7, 2.51, 33.71], [2.22, 2.51, 33.26], [1.0, 4.3, 32.52], [3.67, 4.3, 32.22], [0.38, 2.51, 31.32], [3.04, 2.51, 31.02], [1.82, 4.3, 30.29], [4.32, 4.3, 29.81], [0.54, 2.44, 29.01], [2.83, 2.49, 28.76], [1.12, 4.29, 27.96], [3.44, 4.27, 27.61], [4.66, 2.51, 26.77], [2.14, 2.58, 26.4], [0.79, 4.38, 25.76], [3.48, 4.39, 25.31], [0.53, 6.09, 38.1], [3.13, 6.09, 37.92], [1.82, 7.88, 37.17], [4.28, 7.88, 36.8], [0.49, 6.09, 35.91], [2.86, 6.09, 35.64], [1.2, 7.88, 34.8], [3.51, 7.88, 34.5], [4.7, 6.09, 33.71], [2.22, 6.09, 33.26], [1.0, 7.88, 32.52], [3.67, 7.88, 32.22], [0.38, 6.09, 31.32], [3.04, 6.09, 31.02], [1.83, 7.89, 30.25], [4.35, 7.91, 29.86], [0.56, 6.15, 29.04], [2.83, 6.09, 28.77], [1.24, 7.92, 27.75], [3.62, 7.91, 27.76], [4.61, 6.07, 26.88], [2.16, 6.03, 26.4], [0.62, 7.45, 25.47], [3.27, 7.92, 25.62]], "relaxed_positions_A": [[4.87, 0.73, 6.87], [2.38, 4.64, 6.87], [3.11, 0.9, 6.7], [0.62, 4.48, 6.7], [0.0, 3.57, 8.19], [2.49, 1.8, 8.19], [3.08, 3.58, 8.22], [0.59, 1.79, 8.22], [4.96, 0.89, 9.8], [2.48, 4.48, 9.8], [3.06, 0.91, 9.78], [0.58, 4.47, 9.78], [4.96, 3.58, 11.33], [2.48, 1.79, 11.33], [3.07, 3.58, 11.33], [0.58, 1.79, 11.33], [4.96, 0.9, 12.88], [2.48, 4.48, 12.88], [3.07, 0.9, 12.88], [0.58, 4.48, 12.88], [4.96, 3.58, 14.43], [2.48, 1.79, 14.43], [3.07, 3.58, 14.43], [0.58, 1.79, 14.43], [4.96, 0.9, 15.98], [2.48, 4.48, 15.98], [3.07, 0.9, 15.98], [0.58, 4.48, 15.98], [4.96, 3.58, 17.53], [2.48, 1.79, 17.53], [3.07, 3.58, 17.53], [0.58, 1.79, 17.53], [4.97, 0.89, 19.08], [2.48, 4.48, 19.08], [3.07, 0.89, 19.08], [0.59, 4.49, 19.07], [4.98, 3.59, 20.61], [2.49, 1.78, 20.64], [3.08, 3.58, 20.61], [0.59, 1.8, 20.62], [4.97, 0.88, 22.14], [2.51, 4.47, 22.16], [3.09, 0.87, 22.18], [0.63, 4.49, 22.15], [0.03, 3.49, 23.6], [2.57, 1.8, 23.75], [3.17, 3.53, 23.6], [0.66, 1.74, 23.66], [4.87, 6.11, 6.87], [2.38, 10.01, 6.87], [3.11, 6.27, 6.7], [0.62, 9.85, 6.7], [0.0, 8.94, 8.19], [2.49, 7.18, 8.19], [3.08, 8.95, 8.22], [0.59, 7.16, 8.22], [4.96, 6.26, 9.8], [2.48, 9.85, 9.8], [3.06, 6.28, 9.78], [0.58, 9.84, 9.78], [4.96, 8.95, 11.33], [2.48, 7.17, 11.33], [3.07, 8.95, 11.33], [0.58, 7.16, 11.33], [4.96, 6.27, 12.88], [2.48, 9.85, 12.88], [3.07, 6.27, 12.88], [0.58, 9.85, 12.88], [4.96, 8.95, 14.43], [2.48, 7.16, 14.43], [3.07, 8.95, 14.43], [0.58, 7.16, 14.43], [4.96, 6.27, 15.98], [2.48, 9.85, 15.98], [3.07, 6.27, 15.98], [0.58, 9.85, 15.98], [4.96, 8.95, 17.53], [2.48, 7.16, 17.53], [3.07, 8.95, 17.53], [0.58, 7.16, 17.53], [4.97, 6.27, 19.09], [2.48, 9.84, 19.1], [3.07, 6.27, 19.08], [0.58, 9.84, 19.09], [4.96, 8.95, 20.65], [2.47, 7.17, 20.63], [3.06, 8.96, 20.68], [0.58, 7.16, 20.65], [4.97, 6.27, 22.22], [2.46, 9.85, 22.27], [3.09, 6.25, 22.17], [0.57, 9.86, 22.19], [4.92, 9.13, 23.8], [2.46, 7.13, 23.66], [3.04, 8.95, 23.84], [0.6, 7.28, 23.67], [0.48, 9.67, 38.16], [3.08, 9.67, 37.99], [1.78, 0.72, 37.23], [4.23, 0.72, 36.87], [0.44, 9.67, 35.97], [2.81, 9.67, 35.71], [1.16, 0.72, 34.86], [3.47, 0.72, 34.57], [4.65, 9.67, 33.78], [2.17, 9.67, 33.32], [0.95, 0.71, 32.58], [3.62, 0.71, 32.28], [0.33, 9.67, 31.38], [3.0, 9.67, 31.08], [1.76, 0.71, 30.29], [4.27, 0.69, 29.93], [0.5, 9.68, 29.0], [2.8, 9.69, 28.79], [1.26, 0.71, 27.73], [3.7, 0.7, 27.78], [4.73, 9.67, 26.64], [1.76, 9.66, 25.46], [0.53, 0.95, 25.32], [3.13, 0.6, 25.69], [0.48, 2.5, 38.16], [3.08, 2.51, 37.99], [1.78, 4.3, 37.23], [4.23, 4.3, 36.87], [0.44, 2.51, 35.97], [2.81, 2.51, 35.71], [1.16, 4.3, 34.86], [3.47, 4.3, 34.57], [4.65, 2.51, 33.78], [2.17, 2.51, 33.32], [0.95, 4.3, 32.58], [3.62, 4.29, 32.28], [0.33, 2.51, 31.38], [3.0, 2.51, 31.08], [1.77, 4.29, 30.34], [4.26, 4.29, 29.85], [0.5, 2.42, 29.06], [2.81, 2.48, 28.81], [1.08, 4.28, 28.0], [3.39, 4.27, 27.62], [4.65, 2.5, 26.8], [2.13, 2.57, 26.42], [0.8, 4.38, 25.8], [3.46, 4.4, 25.32], [0.48, 6.09, 38.16], [3.08, 6.09, 37.99], [1.78, 7.88, 37.23], [4.23, 7.88, 36.87], [0.44, 6.09, 35.97], [2.81, 6.09, 35.71], [1.16, 7.88, 34.86], [3.47, 7.88, 34.57], [4.65, 6.09, 33.78], [2.17, 6.09, 33.32], [0.95, 7.88, 32.58], [3.62, 7.87, 32.28], [0.33, 6.09, 31.38], [3.0, 6.09, 31.08], [1.77, 7.89, 30.3], [4.28, 7.91, 29.91], [0.52, 6.15, 29.09], [2.81, 6.1, 28.82], [1.24, 7.89, 27.78], [3.62, 7.92, 27.78], [4.61, 6.06, 26.9], [2.14, 6.02, 26.45], [0.61, 7.45, 25.49], [3.28, 7.91, 25.64]], "largest_force_eV_per_A": 0.058}, "notes_on_the_results": {"warnings": ["Co₂Si relaxed to a volume 6% under that of the measured structure from which it started."]}, "run_times": ["structure search with the learned potential PET-MAD and D3 (168 atoms): 432 s on 16 vCPUs (AMD EPYC).", "r²SCAN+rVV10 potentials and edges of a bulk crystal in our DFT code (4 atoms): 4 s on 16 vCPUs (AMD EPYC).", "HSE06 band edges of a bulk crystal in our DFT code (4 atoms): 8 s on 16 vCPUs (Intel Xeon).", "r²SCAN+rVV10 relaxation of a slab in our DFT code, 3 runs (72 to 168 atoms): 53 to 359 s each on 16 vCPUs (AMD EPYC).", "r²SCAN+rVV10 single point of a slab in our DFT code, 3 runs (72 to 168 atoms): 121 to 589 s each on 16 vCPUs (AMD EPYC, Intel Xeon)."]}